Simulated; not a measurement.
{"formula": "ZnIn2GaSn2", "space_group": "Ibam", "property": "orbital make-up of the electronic states", "method": {"name": "r²SCAN, with Löwdin's projections of the states", "program": "our DFT code", "known_error": "In our tests on 61 crystals, our DFT code and VASP agreed within 0.05 eV on a centre and 1 point on a share nine times in ten, but another choice of orbitals often changes a share by 10 to 60% of itself, and typically moves a centre by 0.1 eV, or by 0.3 for an early metal's d and 0.7 for a metal's p."}, "notes": ["Our DFT code projects the states on free atoms' orbitals, made orthogonal by Löwdin's method, and our own script averages over energy, so counts and shares are approximate.", "A shell's centre is the mean energy of the middle 80% of its filled states, over all its element's atoms, and its marks are the means around their 10% and 90% points. Its count includes its share of the bonds, so a formally empty shell has one too.", "In our tests against measurement (in arXiv:1505.05245 and arXiv:2007.11150), r²SCAN put the d states of Zn and Cd 1.6 to 3.2 eV too high.", "Energies are from the Fermi level, and states are counted down to −17 eV. A shell may have gaps between its marks, so its centre is a mean and needn't be a level. Weight in a distant band can pull a mark far out, and the centre too.", "Densities of states are of both spins, and are converged to about 5%, except beside narrow peaks and in dips. Those at the Fermi level are averaged over about 0.1 eV, so beside a steep edge they take in its tail.", "The rest of the states lies in shells that aren't named, such as most elements' outer s, or in no orbital, as between the atoms. Most metals' empty p shells aren't projected on, so their neighbours' counts and shares take in part of that weight.", "These states are calculated without spin–orbit coupling, which would split In 5p and Sn 5p.", "The remaining notes are on the crystal's structure and ground state.", "r²SCAN puts grey tin, the reference for Sn, about 0.1 eV per atom too far below white tin, the metal (against the real difference in Mehl et al., arXiv:2010.07168). So a metal's formation energy can be about 0.1 eV too high for each Sn atom, as our fit to measured intermetallics also finds, with a wide scatter. That changes its energy above the hull only where elemental Sn is a competing phase."], "values": {"filled_shells": {"Zn 3d": {"electrons_per_atom": 10.0, "centre_eV": -7.63, "lower_mark_eV": -7.9, "upper_mark_eV": -7.4}, "In 5s": {"electrons_per_atom": 1.5, "centre_eV": -4.31, "lower_mark_eV": -8.0, "upper_mark_eV": -1.0}, "In 5p": {"electrons_per_atom": 1.5, "centre_eV": -3.86, "lower_mark_eV": -9.1, "upper_mark_eV": -0.6}, "Ga 4s": {"electrons_per_atom": 1.4, "centre_eV": -5.39, "lower_mark_eV": -9.8, "upper_mark_eV": -1.1}, "Ga 4p": {"electrons_per_atom": 1.9, "centre_eV": -4.14, "lower_mark_eV": -9.0, "upper_mark_eV": -0.7}, "Sn 5s": {"electrons_per_atom": 1.5, "centre_eV": -7.13, "lower_mark_eV": -9.9, "upper_mark_eV": -2.3}, "Sn 5p": {"electrons_per_atom": 2.8, "centre_eV": -3.26, "lower_mark_eV": -7.0, "upper_mark_eV": -0.6}}, "states_at_the_fermi_level_per_eV_per_atom": 0.44, "mean_states_per_eV_per_atom_in_ranges_from_the_fermi_level": {"−1.5 to 0 eV": 0.41, "−0.3 to 0 eV": 0.42, "0 to 0.3 eV": 0.43, "0 to 1.5 eV": 0.4}, "shares_at_the_fermi_level_percent": {"Sn 5p": 34, "In 5p": 23, "In 5s": 11, "Ga 4p": 10, "Ga 4s": 5, "Sn 5s": 5, "the rest": 11}, "states_at_the_fermi_level_per_eV_per_atom_of_its_element": {"Zn 3d": 0.011, "In 5s": 0.14, "In 5p": 0.31, "Ga 4s": 0.14, "Ga 4p": 0.28, "Sn 5s": 0.069, "Sn 5p": 0.45}}, "structure": {"cell": {"a": 6.188, "b": 15.958, "c": 5.976}, "sites": [["Zn", "4a", 0, 0, 0.25], ["In", "8j", 0.2347, 0.3176, 0], ["Ga", "4b", 0.5, 0, 0.25], ["Sn", "8j", 0.2353, 0.12, 0]], "relaxed_in": "r²SCAN", "starting_structure": "a calculated one from the Alexandria database"}, "ground_state": {"method": "r²SCAN", "program": "our DFT code", "energy_above_hull_meV_per_atom": 126, "magnetic_order": "none"}, "notes_on_the_results": {"notes": ["Within 1.5 eV of the Fermi level the density of states, per eV and atom and averaged over about 0.1 eV, is highest (0.48) at the upper end of that range. Within 1.5 eV of the Fermi level it is lowest (0.36) at +1.05 eV."]}, "run_times": {"this_property": ["Our DFT code, r²SCAN single point with density of states (12 atoms, 7×7×7 k-mesh, 12×12×12 k-mesh for the density of states): 46 s on 16 vCPUs (AMD EPYC)."]}}